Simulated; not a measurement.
{"formula": "Rb3CoRh2S6", "space_group": "C2/m", "property": "orbital make-up of the electronic states", "method": {"name": "r²SCAN, with Löwdin's projections of the states", "program": "our DFT code", "known_error": "In our tests on 61 crystals, our DFT code and VASP agreed within 0.05 eV on a centre and 1 point on a share nine times in ten, but another choice of orbitals often changes a share by 10 to 60% of itself, and typically moves a centre by 0.1 eV, or by 0.3 for an early metal's d and 0.7 for a metal's p."}, "notes": ["Our DFT code projects the states on free atoms' orbitals, made orthogonal by Löwdin's method, and our own script averages over energy, so counts and shares are approximate.", "A shell's centre is the mean energy of the middle 80% of its filled states, over all its element's atoms, and its marks are the means around their 10% and 90% points. Its count includes its share of the bonds, so a formally empty shell has one too.", "Energies are from the valence-band top, and states are counted down to −12 eV, or −17 for Rb 4p and S 3p. A shell may have gaps between its marks, so its centre is a mean and needn't be a level. Weight in a distant band can pull a mark far out, and the centre too.", "The shares of the highest filled and the lowest empty state are means over any states that are degenerate with them. Those within 0.3 eV can differ, since a flatter band nearby can outweigh that state.", "The rest of the states lies in shells that aren't named, such as most elements' outer s, or in no orbital, as between the atoms. Most metals' empty p shells aren't projected on, so their neighbours' counts and shares take in part of that weight.", "These states are calculated without spin–orbit coupling, which would split Rb 4p.", "The remaining notes are on the crystal's structure and ground state.", "The gap in r²SCAN is typically 20 to 30% too narrow, by our tests."], "structure": {"cell": {"a": 6.316, "b": 10.939, "c": 7.433, "beta": 106.45}, "sites": [["Rb", "2a", 0, 0, 0], ["Rb", "4g", 0, 0.3302, 0], ["Co", "2d", 0, 0.5, 0.5], ["Rh", "4h", 0, 0.1667, 0.5], ["S", "4i", 0.2285, 0, 0.6592], ["S", "8j", 0.2149, 0.3378, 0.658]], "relaxed_in": "r²SCAN", "starting_structure": "a calculated one from the Alexandria database"}, "values": {"filled_shells": {"Rb 4p": {"electrons_per_atom": 6.0, "centre_eV": -11.78, "lower_mark_eV": -12.7, "upper_mark_eV": -11.4}, "Co 3d": {"electrons_per_atom": 7.6, "centre_eV": -1.4, "lower_mark_eV": -3.7, "upper_mark_eV": -0.4}, "Rh 4d": {"electrons_per_atom": 7.9, "centre_eV": -2.32, "lower_mark_eV": -4.8, "upper_mark_eV": -0.5}, "S 3p": {"electrons_per_atom": 4.7, "centre_eV": -3.12, "lower_mark_eV": -5.1, "upper_mark_eV": -0.7}}, "shares_within_0.3_eV_of_the_valence_band_top_percent": {"S 3p": 40, "Rh 4d": 30, "Co 3d": 26, "the rest": 4}, "shares_within_0.3_eV_of_the_conduction_band_bottom_percent": {"Co 3d": 39, "S 3p": 33, "Rh 4d": 14, "the rest": 15}, "shares_of_the_highest_filled_state_percent": {"S 3p": 42, "Rh 4d": 31, "Co 3d": 24, "the rest": 3}, "shares_of_the_lowest_empty_state_percent": {"Co 3d": 31, "S 3p": 23, "Rh 4d": 22, "the rest": 23}}, "ground_state": {"method": "r²SCAN", "program": "our DFT code", "energy_above_hull_meV_per_atom": 34, "magnetic_order": "none"}, "notes_on_the_results": {"notes": ["The highest energy at which Rb 4p holds most of the states is −10.97 eV, and the next band begins 5.05 eV above that."]}, "run_times": {"this_property": ["Our DFT code, r²SCAN single point with density of states (12 atoms, 100 k-points, 968-point k-mesh for the density of states): 48 s on 16 vCPUs (Intel Xeon)."]}}